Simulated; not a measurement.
{"formula": "BaGa2PaBr8", "space_group": "P2/m", "property": "magnetic ground state among collinear orders", "method": {"name": "r²SCAN+rVV10", "program": "dft", "known_error": "On compounds of Ce, Yb and the actinides in our tests, it told rightly whether a magnet has a net moment or is an antiferromagnet in 29 of 41, and gave moments to 30 of 43 that have no magnetic order. Its competing phases and elements may have used any of our builds. Put on one zero, their energies agreed within 0.13 meV per atom in nine of ten, but about one magnetic run in fifty ended in another state."}, "notes": ["The moments are spins alone, and a site's is that within a sphere whose radius is about 0.4 of its atom's shortest bond.", "The values with spin–orbit coupling rest on a further run, with no atom moved and the spins started along c. All the others leave it out.", "Few compounds of Pa have been made, so a missing competing phase is likelier than usual.", "A partly filled 5f shell has several states in r²SCAN, and a calculation can end in one that is up to 0.1 eV per atom above the lowest, with another gap and another ranking of the magnetic orders.", "The moments on protactinium are the spins alone, without the orbital moment, which opposes the spin and is usually as large or larger. The real moments on protactinium, and their order, may be quite different, or they may vanish.", "r²SCAN puts the filled 5f levels of protactinium too high and the empty ones too low, so the real gap may be much wider than r²SCAN's, as it was by 1.5 to 2 eV in our tests of three dioxides.", "With spin–orbit coupling a gap in r²SCAN+rVV10 is usually too narrow, so it needn't be nearer the real one than the gap without."], "caution": "Some of these results are doubtful; see the notes after them.", "structure": {"cell": {"a": 7.175, "b": 9.256, "c": 6.711, "beta": 93.24}, "sites": [["Ba", "1a", 0, 0, 0], ["Ga", "2l", 0.5, 0.2355, 0.5], ["Pa", "1b", 0, 0.5, 0], ["Br", "2m", 0.2505, 0, 0.4032], ["Br", "2n", 0.2138, 0.5, 0.354], ["Br", "4o", 0.2395, 0.2791, 0.8706]], "relaxed_in": "r²SCAN+rVV10", "starting_structure": "a calculated one from the Alexandria database"}, "values": {"magnetic_order": "ferromagnetic", "kind_of_order_is_decided_in_this_method": false, "net_moment_μB_per_formula_unit": 1.0, "magnetisation_T": 0.026, "site_moments_μB": {"Pa": 0.96}, "with_spin_orbit": {"sizes_of_spin_moments_μB": {"Pa": 0.89}, "net_spin_moment_μB_per_formula_unit": 0.93}, "without_it_on_the_same_k_points": {"sizes_of_spin_moments_μB": {"Pa": 0.96}, "net_spin_moment_μB_per_formula_unit": 1.0}, "list_of_orders": [{"order": "spins opposed in none of the Pa–Pa pairs at 6.71 Å, all at 7.18 Å and all at 9.26 Å", "energy_meV_per_magnetic_atom": -0.1}, {"order": "spins opposed in none of the Pa–Pa pairs at 6.71 Å, all at 7.18 Å and none at 9.26 Å", "energy_meV_per_magnetic_atom": -0.1}, {"order": "spins opposed in none of the Pa–Pa pairs at 6.71 Å, none at 7.18 Å and all at 9.26 Å", "energy_meV_per_magnetic_atom": 0.0}, {"order": "parallel spins", "energy_meV_per_magnetic_atom": 0}, {"order": "spins opposed in all of the Pa–Pa pairs at 6.71 Å, none at 7.18 Å and all at 9.26 Å", "energy_meV_per_magnetic_atom": 0.1}]}, "ground_state": {"method": "r²SCAN+rVV10", "program": "dft", "energy_above_hull_meV_per_atom": 111}, "notes_on_the_results": {"notes": ["By their coarse meshes of k-points, the list's energies can be several meV off.", "The lowest orders that were compared lie within 1 meV per magnetic atom of each other, so in this method the crystal would order only below about 10 K, if at all, unless other pairs of spins couple more strongly.", "The magnetic order is undecided, since the lowest states are too close to rank with confidence. One of them has opposed spins and no net moment, and the values are for another.", "No state is clearly lower than this one, of those found from 13 collinear starts. The list's distances and energies, per Pa, are from rougher runs with fewer k-points, on the structure relaxed from parallel spins. With the full k-points, and relaxed only where that promised a gain, the best other state lies 0.1 meV per Pa lower. That is so slight that parallel spins are shown by convention. The list leaves out further states, from +0.1 up."]}}